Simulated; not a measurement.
{"formula": "SrHf(AsO4)2", "space_group": "C2/m", "property": "dielectric response", "method": {"name": "r²SCAN perturbation theory, at 0 K", "program": "dft"}, "notes": ["The indices and the reflectance, at normal incidence, hold well below the gap and above the vibrations, and the polarisability is by Clausius and Mossotti's relation. A single permittivity is a mean over directions, and the single index and the reflectance follow from the mean electronic permittivity. The principal indices are listed lowest first, and the birefringence is their spread.", "Tensors have x along a and y in the plane of a and b, and a Born tensor is that of the atom at its site's listed position, with a row for each direction of the field. An element's sites are numbered in the structure's order.", "The listed frequencies are harmonic, at Γ and transverse, with each degenerate set given once, and a negative one is imaginary. Stability away from Γ wasn't calculated.", "The values leave out spin–orbit coupling.", "The remaining notes are on the crystal's structure and ground state.", "The gap in r²SCAN is typically 20 to 30% too narrow, by our tests."], "caution": "Some of these results are doubtful; see the notes after them.", "values": {"static_permittivity": null, "electronic_permittivity": 3.06, "ionic_permittivity": null, "refractive_index": 1.75, "principal_refractive_indices": [1.737, 1.753, 1.759], "birefringence": 0.022, "reflectance_below_the_gap": 0.074, "electronic_polarisability_Å3_per_formula_unit": 17.3, "static_permittivity_tensor": null, "electronic_permittivity_tensor": [[3.07, 0, 0.01], [0, 3.09, 0], [0.01, 0, 3.02]], "born_charges_e": [{"site": "Sr", "mean": 2.58, "tensor": [[2.49, 0, 0.15], [0, 2.31, 0], [-0.36, 0, 2.95]]}, {"site": "Hf", "mean": 5.31, "tensor": [[5.75, 0, -1.06], [0, 5.48, 0], [1.03, 0, 4.72]]}, {"site": "As", "mean": 3.74, "tensor": [[3.72, 0, 0.48], [0, 4.08, 0], [-0.26, 0, 3.42]]}, {"site": "O1", "mean": -2.01, "tensor": [[-3.25, 0, -0.97], [0, -1.18, 0], [-0.97, 0, -1.59]]}, {"site": "O2", "mean": -1.58, "tensor": [[-1.64, 0, 0.22], [0, -1.24, 0], [0.49, 0, -1.86]]}, {"site": "O3", "mean": -2.05, "tensor": [[-1.47, -0.86, 0.36], [-0.75, -2.78, 0.81], [0.2, 0.54, -1.9]]}], "infrared_active_frequencies_cm-1": [-38, 92, 104, 131, 176, 181, 191, 216, 292, 330, 334, 359, 416, 472, 752, 791, 874, 897], "permittivity_that_each_adds": null, "other_optical_frequencies_cm-1": [116, 131, 165, 176, 254, 304, 366, 385, 388, 419, 524, 784, 822, 906, 955], "highest_polar_longitudinal_frequency_cm-1": 956}, "structure": {"cell": {"a": 8.433, "b": 5.583, "c": 7.578, "beta": 92.24}, "sites": [["Sr", "2a", 0, 0, 0], ["Hf", "2c", 0, 0, 0.5], ["As", "4i", 0.3667, 0, 0.7268], ["O", "4i", 0.2374, 0, 0.5525], ["O", "4i", 0.2939, 0, 0.9258], ["O", "8j", 0.0193, 0.2503, 0.296]], "relaxed_in": "r²SCAN", "starting_structure": "a calculated one, made by putting other elements into a structure from the Materials Project or the Crystallography Open Database and relaxing it with the learned potential PET-OMat"}, "ground_state": {"method": "r²SCAN", "program": "dft", "energy_above_hull_meV_per_atom": 7, "magnetic_order": "none"}, "notes_on_the_results": {"notes": ["The static permittivity is too unsure to count as a result. A vibration at Γ is imaginary, at 38i cm⁻¹, so in r²SCAN the crystal would distort, unless zero-point motion or heat holds it. The ions' response holds only at a minimum. Moving the atoms along the vibration at 38i cm⁻¹ would lower the space group to C2. From the electrons and the real vibrations alone, the static permittivity would be 9.63 along b, and from 7.84 to 9.72 in the plane of a and c, with a mean of 9.06. That leaves out a polar vibration that came out imaginary or at zero, so a real crystal's value may be far higher for a field along that vibration's dipole.", "The lowest optical vibration's kinetic energy is 52% Sr and 43% O, and the highest one's 84% O and 16% As.", "By site, the lowest vibration's kinetic energy is 52% Sr, 29% O2 and 12% O3.", "The structure's symmetry forbids piezoelectricity."], "on_the_method": {"known_error": "In our tests against measurements, in r²SCAN, electronic permittivities under 5, in transition metals' compounds, were typically 10% off (4 crystals)."}}, "run_times": {"this_property": ["r²SCAN DFPT Γ-point phonons, permittivity and Born charges with their ground state (12 atoms, 48 k-points, further k-points of its own for the field's response): 31 s on 16 vCPUs (Intel Xeon)."]}}